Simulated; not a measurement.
{"formula": "MgTi5N6", "space_group": "C2/m", "property": "band gap", "method": {"name": "HSE06, without phonons or spin–orbit coupling", "program": "dft", "known_error": "In our tests HSE06 closed several narrow gaps, of up to 0.3 eV, and an optical one of 0.75 eV. A zero can also be false where the real crystal has a lower symmetry."}, "notes": ["The calculation keeps the crystal's symmetry, so it could miss a gap that needs orbitals or charges to order, or atoms to pair."], "values": {"band_gap_eV": 0.0}, "structure": {"cell": {"a": 5.19, "b": 8.975, "c": 5.194, "beta": 109.62}, "sites": [["Mg", "2a", 0, 0, 0], ["Ti", "2d", 0, 0.5, 0.5], ["Ti", "4g", 0, 0.3345, 0], ["Ti", "4h", 0, 0.1631, 0.5], ["N", "4i", 0.2512, 0, 0.7516], ["N", "8j", 0.2479, 0.3323, 0.7457]], "relaxed_in": "r²SCAN", "starting_structure": "a calculated one from the Alexandria database"}, "ground_state": {"method": "r²SCAN", "program": "dft", "energy_above_hull_meV_per_atom": 0, "band_gap_eV": 0.0, "magnetic_order": "none"}, "run_times": {"this_property": ["HSE06 single point with band energies (12 atoms, 135 k-points, bands at 9 k-points): 2.2 min on 16 vCPUs (AMD EPYC).", "HSE06 single point (12 atoms, 135 k-points): 42 s on 16 vCPUs (AMD EPYC).", "Together these used 47 vCPU-minutes."]}}